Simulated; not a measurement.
{"formula": "TaNbIr2Ge2", "space_group": "Pm", "property": "elastic stiffness", "method": {"name": "r²SCAN, from the stresses under strains of about 1% with the atoms relaxed, at 0 K", "program": "dft", "known_error": "In our tests of r²SCAN on semiconductors and insulators without moments, the bulk modulus was typically 6% from the measured one (167 crystals), and the shear modulus 4%, mostly too high (57)."}, "notes": ["The constants are the independent ones, in Voigt's notation, with x along a and y in the plane of a and b.", "The first three moduli are a polycrystal's, as Hill's means of Reuss's and Voigt's bounds, and they give the sound speeds and the Debye temperature. The hydrostatic bulk modulus is a single crystal's, in the limit of zero pressure. The minimum conductivity is Cahill's estimate of what vibrations alone would carry in the same solid fully disordered, at high temperature, and isn't the crystal's.", "An elastically stable crystal can still have unstable vibrations.", "The values leave out spin–orbit coupling.", "The remaining notes are on the crystal's structure and ground state.", "In an intermetallic compound, boride, carbide or silicide of a transition metal, the gap in r²SCAN can be too wide as well as too narrow."], "structure": {"cell": {"a": 8.464, "b": 4.232, "c": 12.697, "beta": 109.47}, "sites": [["Ta", "1a", 0, 0, 0], ["Ta", "1a", 0.2501, 0, 0.5], ["Ta", "1a", 0.5001, 0, 0], ["Ta", "1b", 0.125, 0.5, 0.75], ["Nb", "1a", 0.75, 0, 0.5], ["Nb", "1b", 0.3751, 0.5, 0.25], ["Nb", "1b", 0.6251, 0.5, 0.75], ["Nb", "1b", 0.8751, 0.5, 0.25], ["Ir", "1a", 0.1876, 0, 0.8751], ["Ir", "1a", 0.4371, 0, 0.3751], ["Ir", "1a", 0.6878, 0, 0.8754], ["Ir", "1a", 0.9382, 0, 0.3753], ["Ir", "1b", 0.0623, 0.5, 0.1246], ["Ir", "1b", 0.312, 0.5, 0.6249], ["Ir", "1b", 0.5623, 0.5, 0.1244], ["Ir", "1b", 0.8132, 0.5, 0.6252], ["Ge", "1a", 0.1251, 0, 0.2501], ["Ge", "1a", 0.3749, 0, 0.75], ["Ge", "1a", 0.625, 0, 0.2498], ["Ge", "1a", 0.8753, 0, 0.75], ["Ge", "1b", 0.0004, 0.5, 0.5002], ["Ge", "1b", 0.25, 0.5, 0], ["Ge", "1b", 0.4997, 0.5, 0.4999], ["Ge", "1b", 0.7501, 0.5, 0]], "relaxed_in": "r²SCAN", "starting_structure": "a calculated one from the Open Quantum Materials Database"}, "values": {"bulk_modulus_GPa": 211, "shear_modulus_GPa": 84.7, "young_modulus_GPa": 224, "poisson_ratio": 0.32, "elastically_stable": true, "elastic_constants_GPa": {"C11": 335, "C12": 128, "C13": 169, "C22": 335, "C23": 169, "C33": 294, "C44": 104, "C55": 104, "C66": 62.7, "C15": 0.0, "C25": 0.0, "C35": 0.0, "C46": 0.0}, "density_g_per_cm3": 12.4, "hydrostatic_bulk_modulus_GPa": 211, "bulk_modulus_bounds_GPa": [211, 211], "shear_modulus_bounds_GPa": [82.2, 87.3], "universal_anisotropy_index": 0.31, "bulk_over_shear_modulus": 2.49, "young_moduli_along_x_y_z_GPa": [234, 234, 171], "linear_compressibilities_along_x_y_z_per_TPa": [1.58, 1.58, 1.58], "longitudinal_sound_speed_km_per_s": 5.1, "transverse_sound_speed_km_per_s": 2.61, "mean_sound_speed_km_per_s": 2.92, "debye_temperature_K": 333, "minimum_lattice_thermal_conductivity_W_per_m_K": 0.84}, "ground_state": {"method": "r²SCAN", "program": "dft", "energy_above_hull_meV_per_atom": 0, "magnetic_order": "none"}, "run_times": {"this_property": ["r²SCAN relaxation in a fixed cell for the elastic constants, 8 runs (24 atoms, 120 k-points): from 85 s (3 steps) to 5.8 min (4 steps) on 16 vCPUs (Intel Xeon), summing to 27 min."]}}